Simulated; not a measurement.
{"formula": "C4H12CuN8", "space_group": "P-1", "property": "Bader charges", "method": {"name": "r²SCAN+rVV10, with Bader's analysis of the density", "program": "our DFT code", "known_error": "In our tests on over 100 crystals, our DFT code's and VASP's mean charges of an element differed by 0.01 e in the median, and by about 0.3 e at most, in perchlorates, where our DFT code's match a calculation with all the electrons."}, "notes": ["Sites are numbered by element in the order of the structure's list, and are given only where an element's atoms differ by 0.05 e or more.", "A Bader charge is not an oxidation state: in a salt it's usually smaller, and in an alloy it also counts how the atoms share the space.", "Our own script averages the atoms' charges, and gives any maximum of the density on a bond between two like atoms of a non-metal or metalloid to those atoms.", "The remaining notes are on the crystal's structure and ground state.", "r²SCAN makes azides too stable beside N₂. So an azide can seem stable though the real one would release energy by giving off N₂.", "Without a U, the gap in r²SCAN+rVV10 of a compound with moments on an open d shell can be several times too narrow.", "r²SCAN+rVV10 can choose the wrong magnetic order, or give one to a crystal that really has none."], "caution": "The crystal's structure or ground state is in some doubt; see the notes after the results.", "structure": {"cell": {"a": 6.665, "b": 7.089, "c": 9.967, "alpha": 109.15, "beta": 93.19, "gamma": 101.29}, "sites": [["Cu", "2i", 0.1898, 0.1986, 0.0607], ["C", "2i", 0.1341, 0.2347, 0.363], ["C", "2i", 0.1409, 0.5615, 0.3101], ["C", "2i", 0.2189, 0.4651, 0.4116], ["C", "2i", 0.4426, 0.118, 0.2845], ["N", "2i", 0.1098, 0.2628, 0.8835], ["N", "2i", 0.1769, 0.9084, 0.9346], ["N", "2i", 0.2241, 0.2619, 0.7955], ["N", "2i", 0.2256, 0.4974, 0.1734], ["N", "2i", 0.229, 0.1209, 0.2403], ["N", "2i", 0.2997, 0.8141, 0.9527], ["N", "2i", 0.3301, 0.2638, 0.7073], ["N", "2i", 0.4175, 0.7184, 0.9656], ["H", "2i", 0.0273, 0.4851, 0.7126], ["H", "2i", 0.032, 0.8027, 0.6712], ["H", "2i", 0.1614, 0.1805, 0.4522], ["H", "2i", 0.1409, 0.9738, 0.2019], ["H", "2i", 0.1752, 0.5351, 0.5174], ["H", "2i", 0.1823, 0.7294, 0.3594], ["H", "2i", 0.1624, 0.5558, 0.105], ["H", "2i", 0.3811, 0.5597, 0.1905], ["H", "2i", 0.3875, 0.5018, 0.4248], ["H", "2i", 0.453, 0.0821, 0.3832], ["H", "2i", 0.4562, 0.7328, 0.6974], ["H", "2i", 0.4953, 0.0028, 0.2012]], "relaxed_in": "r²SCAN+rVV10", "starting_structure": "a measured one from the Crystallography Open Database"}, "values": {"mean_charges_e": {"Cu": 1.09, "C": 0.25, "N": -0.46, "H": 0.13}, "charges_of_unlike_sites_e": {"C1": 0.31, "C2": 0.35, "C3": 0.02, "C4": 0.29, "N1": -0.35, "N2": -0.36, "N3": -0.22, "N4": -1.12, "N5": -1.1, "N6": -0.23, "N7": -0.15, "N8": -0.13, "H1": 0.03, "H2": 0.04, "H3": 0.04, "H4": 0.43, "H5": 0.01, "H6": 0.01, "H7": 0.43, "H8": 0.45, "H9": 0.02, "H10": 0.03, "H11": 0.03, "H12": 0.07}, "mean_basin_volumes_Å3": {"Cu": 10.1, "C": 8.1, "N": 12.9, "H": 5.7}}, "ground_state": {"method": "r²SCAN+rVV10", "program": "our DFT code", "energy_above_hull_meV_per_atom": 261, "magnetic_order": "antiferromagnetic"}, "notes_on_the_results": {"notes": ["The remaining notes are on the crystal's structure and ground state.", "The crystal's relaxation moved far from the starting structure.", "Its volume ends 8% smaller than in the measured structure from which it began. The calculation leaves out thermal and zero-point expansion."]}, "run_times": {"this_property": ["Our DFT code, r²SCAN+rVV10 single point with Bader charges (100 atoms, 60 k-points, spin-polarised): 2.6 min on 16 vCPUs (AMD EPYC)."]}}